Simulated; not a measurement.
{"formula": "C16H8F4I2N2O2", "space_group": "P-1", "property": "electric field gradients and quadrupole couplings", "method": {"name": "r²SCAN+rVV10", "program": "dft", "known_error": "In our tests on 74 crystals, 83 quadrupole couplings of various elements lay typically 10% from the measured ones, and within 25% four times in five, though small ones can be far off."}, "notes": ["The gradients are for atoms at rest. Vzz is the tensor's principal value of largest size. A coupling is the size of eQVzz/h, for the isotope's tabulated quadrupole moment Q (Stone, IAEA, INDC(NDS)-0833, 2021). A site's number counts its element's sites in the structure's order.", "Spin–orbit coupling is left out, which can move the gradients at and beside I. In our tests it moved some heavy elements' by next to nothing, and Bi's in Bi₂Se₃ by over half.", "Our tests had no ²H, and no ¹⁴N in a molecule. Where water or a CH₃, NH₃ or NH₄ group turns, a measured coupling is an average, and can be far smaller."], "caution": "The crystal's structure or ground state is in some doubt; see the notes after the results.", "values": {"sites": {"C1": {"Vzz_1e21_V_per_m2": -3.14, "asymmetry": 0.16}, "C2": {"Vzz_1e21_V_per_m2": -2.71, "asymmetry": 0.07}, "C3": {"Vzz_1e21_V_per_m2": 2.8, "asymmetry": 0.07}, "C4": {"Vzz_1e21_V_per_m2": 2.92, "asymmetry": 0.07}, "C5": {"Vzz_1e21_V_per_m2": -1.45, "asymmetry": 0.38}, "C6": {"Vzz_1e21_V_per_m2": 3.91, "asymmetry": 0.58}, "C7": {"Vzz_1e21_V_per_m2": 2.4, "asymmetry": 0.36}, "C8": {"Vzz_1e21_V_per_m2": 4.23, "asymmetry": 0.5}, "H1": {"Vzz_1e21_V_per_m2": 2.64, "asymmetry": 0.08, "isotope": "2H", "quadrupole_coupling_size_MHz": 0.183, "highest_NQR_line_MHz": 0.141}, "H2": {"Vzz_1e21_V_per_m2": 2.87, "asymmetry": 0.09, "isotope": "2H", "quadrupole_coupling_size_MHz": 0.199, "highest_NQR_line_MHz": 0.153}, "H3": {"Vzz_1e21_V_per_m2": 2.88, "asymmetry": 0.08, "isotope": "2H", "quadrupole_coupling_size_MHz": 0.199, "highest_NQR_line_MHz": 0.153}, "H4": {"Vzz_1e21_V_per_m2": 2.88, "asymmetry": 0.08, "isotope": "2H", "quadrupole_coupling_size_MHz": 0.199, "highest_NQR_line_MHz": 0.153}, "O": {"Vzz_1e21_V_per_m2": 25.2, "asymmetry": 0.43, "isotope": "17O", "quadrupole_coupling_size_MHz": 15.6, "highest_NQR_line_MHz": 4.53}, "N": {"Vzz_1e21_V_per_m2": 3.67, "asymmetry": 0.07, "isotope": "14N", "quadrupole_coupling_size_MHz": 1.81, "highest_NQR_line_MHz": 1.39}, "I": {"Vzz_1e21_V_per_m2": 131, "asymmetry": 0.08, "Vzz_axis": "towards a neighbouring C", "isotope": "127I", "quadrupole_coupling_size_MHz": 2177, "highest_NQR_line_MHz": 652}, "F1": {"Vzz_1e21_V_per_m2": 28.5, "asymmetry": 0.16}, "F2": {"Vzz_1e21_V_per_m2": 28.1, "asymmetry": 0.16}}}, "structure": {"cell": {"a": 4.183, "b": 7.942, "c": 13.452, "alpha": 101.51, "beta": 99.46, "gamma": 101.13}, "sites": [["C", "2i", 0.0566, 0.3116, 0.4933], ["C", "2i", 0.0783, 0.2662, 0.6612], ["C", "2i", 0.1951, 0.8734, 0.3749], ["C", "2i", 0.2207, 0.8251, 0.5446], ["C", "2i", 0.2424, 0.8767, 0.9235], ["C", "2i", 0.3245, 0.852, 0.0229], ["C", "2i", 0.3558, 0.9249, 0.48], ["C", "2i", 0.4225, 0.027, 0.9027], ["H", "2i", 0.1805, 0.3891, 0.447], ["H", "2i", 0.2105, 0.3116, 0.7412], ["H", "2i", 0.3257, 0.8524, 0.6268], ["H", "2i", 0.2786, 0.942, 0.3186], ["O", "2i", 0.4679, 0.4858, 0.629], ["N", "2i", 0.2054, 0.3571, 0.5957], ["I", "2i", 0.1186, 0.3085, 0.1936], ["F", "2i", 0.1611, 0.7113, 0.0493], ["F", "2i", 0.3573, 0.0576, 0.8077]], "relaxed_in": "r²SCAN+rVV10", "starting_structure": "a measured one from the Crystallography Open Database"}, "ground_state": {"method": "r²SCAN+rVV10", "program": "dft", "energy_above_hull_meV_per_atom": 438, "magnetic_order": "none"}, "notes_on_the_results": {"notes": ["By Löwdin's projections, I's p orbital along the axis of Vzz holds 0.97 electrons, and the two across it 1.94 each on average. These counts move charge from anions to cations, so they compare only between sites with like neighbours, and to about 0.03 electron. In our tests such counts followed large changes of a gradient, but not always those of about 10%.", "The remaining notes are on the crystal's structure and ground state.", "In our tests on crystals of molecules, so narrow a gap in r²SCAN+rVV10 was typically 25 to 40% narrower than HSE06's, which may itself be too narrow."]}, "run_times": {"this_property": ["r²SCAN+rVV10 single point with electric field gradients (34 atoms, 112 k-points): 20 s on 16 vCPUs (AMD EPYC).", "r²SCAN+rVV10 single point (34 atoms, 112 k-points): 34 s on 16 vCPUs (AMD EPYC).", "Together these used 14 vCPU-minutes."]}}